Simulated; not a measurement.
{"formula": "LuO(OH)", "space_group": "P2_1/m", "property": "relaxed structure and formation energy", "method": {"name": "r²SCAN", "program": "dft", "known_error": "On oxides and halides in our tests, it missed measured formation enthalpies by 0.07 eV per atom and volumes by 1% on average. Its competing phases and elements may have used any of our builds. Put on one zero, their energies agreed within 0.13 meV per atom in nine of ten, but about one magnetic run in fifty ended in another state."}, "notes": ["A learned potential took the relaxation's first steps, and DFT finished it. No distortion of lower symmetry was looked for, except any that an order of spins or orbitals brings, so the crystal may be unstable against one.", "The hull is built from a list of measured and predicted phases of these elements, in the same method. Most of those were relaxed by a learned potential and then loosely by DFT, which in a few left the potential's cell as it was.", "The formation energy leaves out zero-point energy, which matters with so much hydrogen.", "A label such as O1 counts that element's sites, in the structure's order.", "The formation energy is relative to hcp Lu (ferromagnetic in r²SCAN, unlike the real metal; the moments lower that metal by about 25 meV per Lu atom), O₂ molecules and H₂ molecules.", "The gap in r²SCAN is typically 20 to 30% too narrow, by our tests."], "structure": {"cell": {"a": 4.247, "b": 3.54, "c": 5.83, "beta": 109.42}, "sites": [["Lu", "2e", 0.1665, 0.25, 0.3118], ["O", "2e", 0.7321, 0.25, 0.4459], ["O", "2e", 0.7507, 0.25, 0.938], ["H", "2e", 0.5174, 0.25, 0.9206]], "relaxed_in": "r²SCAN", "before_relaxation": {"source": "a calculated one from the Open Quantum Materials Database", "space_group": "P2_1/m", "cell": {"a": 4.204, "b": 3.505, "c": 5.768, "beta": 109.18}, "sites": [["Lu", "2e", 0.168, 0.25, 0.3099], ["O", "2e", 0.7329, 0.25, 0.4454], ["O", "2e", 0.7471, 0.25, 0.9411], ["H", "2e", 0.5104, 0.25, 0.9287]]}}, "values": {"formation_energy_eV_per_atom": -2.839, "energy_above_hull_meV_per_atom": 0, "cohesive_energy_eV_per_atom": 5.93, "band_gap_eV": 4.43, "gap_is_direct": true, "least_direct_gap_eV": 4.43, "density_g_per_cm3": 8.36, "volume_Å3_per_atom": 10.33, "magnetic_order": "none", "dimensions_of_bonding": 3, "is_polar": false, "nearest_neighbours_Å": {"O–H": 0.96, "Lu–O": 2.22}, "neighbours": {"Lu": "7 O at 2.22 to 2.39 Å", "O1": "4 Lu (2 at 2.22, 1 at 2.23 and 1 at 2.27 Å)", "O2": "1 H at 0.96 Å and 3 Lu (1 at 2.30 and 2 at 2.39 Å)", "H": "1 O at 0.96 Å, facing 2 O at 2.39 Å (O–H···O 124°)"}, "shortest_distances_of_other_pairs_Å": {"Lu–Lu": 3.44}, "lowest_mixture_of_other_formulas": [{"formula": "Lu(OH)3", "space_group": "R-3", "share_of_atoms": 0.583, "formation_energy_eV_per_atom": -2.077, "structure_is_from": "the Materials Project"}, {"formula": "Lu2O3", "space_group": "Ia-3", "share_of_atoms": 0.417, "formation_energy_eV_per_atom": -3.86, "structure_is_from": "the Materials Project"}], "energy_above_that_mixture_meV_per_atom": -19}, "notes_on_the_results": {"notes": ["Through its 7 O, Lu shares edges with 8 Lu, and corners with 2 Lu.", "Another structure of this formula, one built by analogy with a form of TmO₂H, in space group Pnma, lies 18 meV per atom above the crystal.", "The relaxed crystal is itself among the listed phases, one built by analogy with a form of ErO₂H.", "No moments survive from a start with parallel spins.", "The band gap is direct, at Γ. The valence bands are as high at the zone-boundary point k = (0, 0, 0.5), to within 0.01 eV. Here k is in the reciprocal axes of the conventional cell."]}, "run_times": {"relaxation_and_ground_state": ["The learned potential PET-MAD, first guess at the structure, which DFT may not use (8 atoms): 12 s on 4 vCPUs (Intel Xeon).", "r²SCAN single point, 2 runs (8 atoms): 8 s (120 k-points, spin-polarised) and 11 s (480 k-points) on 4 vCPUs (AMD EPYC).", "r²SCAN relaxation (8 atoms, 120 k-points, 6 steps): 9 s on 4 vCPUs (AMD EPYC).", "r²SCAN single point with band energies, 3 runs (8 atoms, 120 k-points): from 6 s (bands at 20 k-points) to 11 s (bands at 217 k-points) on 4 vCPUs (AMD EPYC), summing to 23 s.", "Together these used 4.2 vCPU-minutes."]}}